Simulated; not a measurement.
{"formula": "BaHoCo4O7", "space_group": "Cmc2_1", "property": "orbital make-up of the electronic states", "method": {"name": "r²SCAN+U (U = 2.3 eV on Co), with Löwdin's projections of the states", "program": "our DFT code", "known_error": "In our tests on eleven compounds of Cr to Ni, VASP's U, which acts on other orbitals than our DFT code's, gave the d states 1 to 9 points more of the valence edge, in one made the lowest empty state another band's, and moved the d states' centre up by up to 0.4 eV and the anion's p down by up to 0.6 in the five where those were compared, while another choice of orbitals often changes a share by 10 to 60% of itself."}, "notes": ["Our DFT code projects the states on free atoms' orbitals, made orthogonal by Löwdin's method, and our own script averages over energy, so counts and shares are approximate.", "A shell's centre is the mean energy of the middle 80% of its filled states, over all its element's atoms, and its marks are the means around their 10% and 90% points. Its count includes its share of the bonds, so a formally empty shell has one too.", "What a shell has below the lowest energy that is counted, as in the 2s bands of N, O and F, is left out, so its count can be short.", "Energies are from the valence-band top, and states are counted down to −12 eV, or −17 for Ba 5p. A shell may have gaps between its marks, so its centre is a mean and needn't be a level. Weight in a distant band can pull a mark far out, and the centre too.", "The U lowers the filled states of the shell that it acts on and raises the empty ones, so these figures depend on its size.", "The shares of the highest filled and the lowest empty state are means over any states that are degenerate with them. Those within 0.3 eV can differ, since a flatter band nearby can outweigh that state.", "The rest of the states lies in shells that aren't named, such as most elements' outer s, or in no orbital, as between the atoms. Most metals' empty p shells aren't projected on, so their neighbours' counts and shares take in part of that weight.", "The empty d shell of Ba is projected on for the shares, and not for the counts.", "The d shells of Ba and Ho are wide enough to take in part of the neighbours' states, so their weight in the filled states can be too high.", "These states are calculated without spin–orbit coupling, which would split Ba 5p.", "The remaining notes are on the crystal's structure and ground state.", "Ho is calculated as trivalent, with its 4f electrons held in the core, so their moment and levels are left out. Its PAW file is pslibrary's, regenerated with an added f projector that was set by agreement with VASP.", "In our tests on oxides, the gap in r²SCAN with a U missed measured ones by 0.5 eV on average, and was about as often too wide as too narrow.", "r²SCAN+U can choose the wrong magnetic order, or give one to a crystal that really has none.", "With a U, an order of the d orbitals can distort a crystal far more than it really does."], "caution": "The crystal's structure or ground state is in some doubt; see the notes after the results.", "structure": {"cell": {"a": 6.321, "b": 10.917, "c": 10.273}, "sites": [["Ba", "4a", 0, 0.1819, 0], ["Ho", "4a", 0, 0.1539, 0.3688], ["Co", "4a", 0, 0.3405, 0.6764], ["Co", "4a", 0, 0.4987, 0.4384], ["Co", "8b", 0.2454, 0.0977, 0.6914], ["O", "4a", 0, 0.0311, 0.7809], ["O", "4a", 0, 0.3348, 0.4848], ["O", "4a", 0, 0.4924, 0.2552], ["O", "8b", 0.2311, 0.4117, 0.0008], ["O", "8b", 0.2346, 0.2287, 0.2307]], "relaxed_in": "r²SCAN+U (U = 2.3 eV on Co)", "starting_structure": "a calculated one from the Materials Project"}, "values": {"filled_shells": {"Ba 5p": {"electrons_per_atom": 5.9, "centre_eV": -12.19, "lower_mark_eV": -12.3, "upper_mark_eV": -12.0}, "Ho 5d": {"electrons_per_atom": 1.2, "centre_eV": -3.6, "lower_mark_eV": -5.4, "upper_mark_eV": -1.2}, "Co 3d": {"electrons_per_atom": 7.1, "centre_eV": -3.17, "lower_mark_eV": -6.2, "upper_mark_eV": -0.4}, "O 2p": {"electrons_per_atom": 5.2, "centre_eV": -3.24, "lower_mark_eV": -5.4, "upper_mark_eV": -0.9}}, "shares_within_0.3_eV_of_the_valence_band_top_percent": {"Co 3d": 60, "O 2p": 37, "Ho 5d": 1, "the rest": 2}, "shares_within_0.3_eV_of_the_conduction_band_bottom_percent": {"Co 3d": 77, "O 2p": 19, "Ho 5d": 1, "the rest": 2}, "shares_of_the_highest_filled_state_percent": {"O 2p": 50, "Co 3d": 48, "the rest": 2}, "shares_of_the_lowest_empty_state_percent": {"Co 3d": 79, "O 2p": 17, "Ho 5d": 1, "the rest": 3}}, "ground_state": {"method": "r²SCAN+U", "program": "our DFT code", "energy_above_hull_meV_per_atom": 9, "magnetic_order_without_4f_moments": "antiferromagnetic"}, "notes_on_the_results": {"notes": ["The highest energy at which Ba 5p holds most of the states is −12.00 eV, and the next band begins 4.85 eV above that.", "The remaining notes are on the crystal's structure and ground state.", "The crystal's relaxation began in space group P6_3mc with 26 atoms in the primitive cell, and didn't keep that symmetry.", "The electrons with a U may settle in several states, and this is the lowest that a search found in this cell."]}, "run_times": {"this_property": ["Our DFT code, r²SCAN+U single point with density of states, 2 runs (52 atoms, 36 k-points, 270-point k-mesh for the density of states, spin-polarised): 14 to 15 min each on 16 vCPUs (AMD EPYC).", "Of these, the runs added for the analysis of the shells (methods run: r²SCAN+U) used 3.7 vCPU-hours.", "Of these, the runs added for the analysis of the band edges (methods run: r²SCAN+U) used 4.0 vCPU-hours.", "A calculation may also rest on runs that weren't added for it."]}}